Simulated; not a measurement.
{"material": "Si₀.₂₅Ge₀.₇₅/Si on Si₀.₅Ge₀.₅(001)", "family": "junctions of silicon, germanium and tin", "design": {"substrate": "Si0.5Ge0.5", "face": "001", "first": "Si0.25Ge0.75", "second": "Si"}, "junction": "Si₀.₂₅Ge₀.₇₅/Si on Si₀.₅Ge₀.₅(001)", "substrate": "Si0.5Ge0.5", "face": "001", "method": "VASP. Each layer is strained to the substrate's lattice and relaxed in r²SCAN+rVV10. Its band edges are HSE06's, plus the shift that spin–orbit coupling gives the valence edge in r²SCAN. A superlattice of the two, relaxed in r²SCAN, lines them up. An alloy's conduction edge is the centre of its lowest unfolded valley. Its valence edge comes from the centre of its cell's three top levels, split again by the standard three-band formula, with its parents' calculated splitting under this strain and the cell's own strength of spin–orbit coupling.", "check_against_measurements": {"summary": "Against 19 measured junctions on (001), the barrier for holes missed by 0.10 eV on average, which passed narrowly. Most were measured by only one laboratory each, 17 have pure silicon as one side, and only three differ in tin, by up to 10%. The four barriers for electrons all join silicon to alloys with at most 35% germanium, so those in germanium-rich or tin alloys are unchecked, as are junctions of germanium with its tin alloys, the (110) face and the gaps.", "properties": {"barrier for holes": {"bar": "met", "least_change_taken_as_resolved": "0.2 eV"}, "barrier for electrons": {"bar": "missed, with only four measured junctions against the six needed, though those were 0.05 eV off on average", "least_change_taken_as_resolved": "0.2 eV"}}}, "limits": "The atoms are at rest and the interfaces abrupt. Each layer is taken as coherent and uniform, whether or not it could be grown so. This method's gaps are mostly too small, by up to about 0.3 eV in cubic III–V compounds, 0.5 in cubic II–VI ones and 0.9 in ZnO, so it can close a narrow gap that is really open. Against the centre of the top levels in cells of 256 atoms, in r²SCAN without spin–orbit coupling, an alloy's valence edge was mostly within 0.04 eV, but up to 0.12 too low in alloys of very unlike anions, whose highest, partly localised level lay up to 0.18 above it. The small cell also mixes the valleys, so the conduction edge can lie 0.3 eV above the cell's lowest level, and is then uncertain by about 0.1.", "definition": "A barrier is the step in energy that a carrier meets in passing from the first layer into the second, as the mean of the superlattice's two interfaces. For electrons it is the second layer's conduction edge less the first's, and for holes the first layer's valence edge less the second's.", "barriers_eV": {"HSE06": {"electrons": -0.582, "holes": 0.45}, "HSE06 with spin–orbit coupling": {"electrons": -0.582, "holes": 0.527}}, "alignment_as_calculated": "of type II, with electrons in the second layer and holes in the first, whose edges lie 0.27 eV apart", "first_layer": {"material": "Si0.25Ge0.75", "cell": "one special quasirandom structure of 32 atoms", "unstrained_a_by_Vegards_law_A": 5.596, "mean_strain_in_plane_percent": -0.98, "strain_along_growth_axis_percent": 0.53, "mean_tensile_stress_in_plane_GPa": -1.3, "mean_bond_lengths_A": {"Ge–Ge": 2.431, "Si–Ge": 2.393, "Si–Si": 2.357}, "band_gap_eV": {"HSE06": 0.927, "HSE06 with spin–orbit coupling": 0.848}, "HSE06_valleys_above_conduction_edge_eV": {"Δ": [0.0, 0.0, 0.12], "X": [0.14, 0.12, 0.19], "L": [0.18, 0.19, 0.17, 0.2], "Γ": [0.85]}, "splitting_of_top_two_valence_bands_from_its_parents_under_this_strain_eV": 0.075, "small_cells_own_highest_level_above_the_valence_edge_eV": -0.003, "structure_before_relaxing": {"cell_A": [[7.836, 0.0, 0.0], [0.0, 7.836, 0.0], [0.0, 0.0, 11.296]], "symbols": ["Ge", "Ge", "Ge", "Ge", "Si", "Ge", "Ge", "Ge", "Ge", "Ge", "Ge", "Ge", "Si", "Si", "Ge", "Ge", "Ge", "Ge", "Ge", "Si", "Ge", "Ge", "Ge", "Ge", "Ge", "Ge", "Si", "Ge", "Si", "Ge", "Si", "Si"], "positions_A": [[0.0, 0.0, 0.706], [1.959, 0.0, 2.118], [1.959, 1.959, 3.53], [0.0, 1.959, 4.942], [0.0, 0.0, 6.354], [1.959, 0.0, 7.766], [1.959, 1.959, 9.178], [0.0, 1.959, 10.59], [0.0, 3.918, 0.706], [1.959, 3.918, 2.118], [1.959, 5.877, 3.53], [0.0, 5.877, 4.942], [0.0, 3.918, 6.354], [1.959, 3.918, 7.766], [1.959, 5.877, 9.178], [0.0, 5.877, 10.59], [3.918, 0.0, 0.706], [5.877, 0.0, 2.118], [5.877, 1.959, 3.53], [3.918, 1.959, 4.942], [3.918, 0.0, 6.354], [5.877, 0.0, 7.766], [5.877, 1.959, 9.178], [3.918, 1.959, 10.59], [3.918, 3.918, 0.706], [5.877, 3.918, 2.118], [5.877, 5.877, 3.53], [3.918, 5.877, 4.942], [3.918, 3.918, 6.354], [5.877, 3.918, 7.766], [5.877, 5.877, 9.178], [3.918, 5.877, 10.59]]}, "structure_after_relaxing": {"cell_A": [[7.836, 0.0, 0.0], [0.0, 7.836, 0.0], [0.0, 0.0, 11.252]], "symbols": ["Ge", "Ge", "Ge", "Ge", "Si", "Ge", "Ge", "Ge", "Ge", "Ge", "Ge", "Ge", "Si", "Si", "Ge", "Ge", "Ge", "Ge", "Ge", "Si", "Ge", "Ge", "Ge", "Ge", "Ge", "Ge", "Si", "Ge", "Si", "Ge", "Si", "Si"], "positions_A": [[-0.004, -0.004, 0.704], [1.969, -0.003, 2.115], [1.986, 1.963, 3.552], [-0.0, 1.963, 4.981], [-0.008, -0.012, 6.335], [1.94, -0.006, 7.707], [1.956, 1.989, 9.099], [0.0, 1.967, 10.542], [-0.008, 3.923, 0.709], [1.964, 3.922, 2.11], [1.954, 5.874, 3.535], [-0.024, 5.872, 4.952], [0.017, 3.93, 6.356], [1.965, 3.924, 7.686], [1.986, 5.846, 9.117], [-0.023, 5.87, 10.513], [3.924, -0.035, 0.674], [5.869, -0.026, 2.146], [5.851, 1.967, 3.558], [3.919, 1.989, 4.957], [3.925, 0.019, 6.307], [5.895, -0.029, 7.736], [5.881, 1.963, 9.122], [3.918, 1.963, 10.536], [3.928, 3.953, 0.68], [5.874, 3.945, 2.14], [5.88, 5.87, 3.541], [3.94, 5.846, 4.928], [3.9, 3.901, 6.33], [5.87, 3.945, 7.713], [5.852, 5.871, 9.138], [3.94, 5.873, 10.507]]}}, "second_layer": {"material": "Si", "cell": "four atoms", "unstrained_a_by_Vegards_law_A": 5.432, "mean_strain_in_plane_percent": 2.01, "strain_along_growth_axis_percent": -1.54, "mean_tensile_stress_in_plane_GPa": 3.5, "mean_bond_lengths_A": {"Si–Si": 2.372}, "band_gap_eV": {"HSE06": 0.794, "HSE06 with spin–orbit coupling": 0.793}, "HSE06_valleys_above_conduction_edge_eV": {"Δ": [0.33, 0.33, -0.0], "X": [0.47, 0.47, 0.18], "L": [1.13, 1.13, 1.13, 1.13], "Γ": [2.26]}, "r2SCAN_splitting_of_top_two_valence_bands_eV": 0.239, "structure_before_relaxing": {"cell_A": [[3.918, 0.0, 0.0], [0.0, 3.918, 0.0], [0.0, 0.0, 5.332]], "symbols": ["Si", "Si", "Si", "Si"], "positions_A": [[0.0, 0.0, 0.666], [1.959, 0.0, 1.999], [1.959, 1.959, 3.332], [0.0, 1.959, 4.665]]}, "structure_after_relaxing": {"cell_A": [[3.918, 0.0, 0.0], [0.0, 3.918, 0.0], [0.0, 0.0, 5.348]], "symbols": ["Si", "Si", "Si", "Si"], "positions_A": [[-0.0, 0.0, 0.669], [1.959, -0.0, 2.006], [1.959, 1.959, 3.343], [0.0, 1.959, 4.68]]}}, "superlattice_before_relaxing": {"cell_A": [[7.836, 0.0, 0.0], [0.0, 7.836, 0.0], [0.0, 0.0, 32.923]], "symbols": ["Ge", "Ge", "Ge", "Ge", "Si", "Ge", "Ge", "Ge", "Ge", "Ge", "Ge", "Ge", "Si", "Si", "Ge", "Ge", "Ge", "Ge", "Ge", "Si", "Ge", "Ge", "Ge", "Ge", "Ge", "Ge", "Si", "Ge", "Si", "Ge", "Si", "Si", "Ge", "Ge", "Ge", "Ge", "Ge", "Ge", "Ge", "Ge", "Ge", "Ge", "Ge", "Si", "Ge", "Ge", "Si", "Ge", "Si", "Si", "Si", "Si", "Si", "Si", "Si", "Si", "Si", "Si", "Si", "Si", "Si", "Si", "Si", "Si", "Si", "Si", "Si", "Si", "Si", "Si", "Si", "Si", "Si", "Si", "Si", "Si", "Si", "Si", "Si", "Si", "Si", "Si", "Si", "Si", "Si", "Si", "Si", "Si", "Si", "Si", "Si", "Si", "Si", "Si", "Si", "Si"], "positions_A": [[7.832, 7.832, 0.704], [1.969, 7.833, 2.115], [1.986, 1.963, 3.552], [7.836, 1.963, 4.981], [7.828, 7.824, 6.335], [1.94, 7.83, 7.707], [1.956, 1.989, 9.099], [0.0, 1.967, 10.542], [7.828, 3.923, 0.709], [1.964, 3.922, 2.11], [1.954, 5.874, 3.535], [7.812, 5.872, 4.952], [0.017, 3.93, 6.356], [1.965, 3.924, 7.686], [1.986, 5.846, 9.117], [7.813, 5.87, 10.513], [3.924, 7.801, 0.674], [5.869, 7.81, 2.146], [5.851, 1.967, 3.558], [3.919, 1.989, 4.957], [3.925, 0.019, 6.307], [5.895, 7.808, 7.736], [5.881, 1.963, 9.122], [3.918, 1.963, 10.536], [3.928, 3.953, 0.68], [5.874, 3.945, 2.14], [5.88, 5.87, 3.541], [3.94, 5.846, 4.928], [3.9, 3.901, 6.33], [5.87, 3.945, 7.713], [5.852, 5.871, 9.138], [3.94, 5.873, 10.507], [7.832, 7.832, 11.956], [1.969, 7.833, 13.367], [1.986, 1.963, 14.804], [7.836, 1.963, 16.232], [7.828, 3.923, 11.961], [1.964, 3.922, 13.362], [1.954, 5.874, 14.786], [7.812, 5.872, 16.204], [3.924, 7.801, 11.926], [5.869, 7.81, 13.397], [5.851, 1.967, 14.81], [3.919, 1.989, 16.208], [3.928, 3.953, 11.932], [5.874, 3.945, 13.392], [5.88, 5.87, 14.793], [3.94, 5.846, 16.18], [0.0, 0.0, 17.546], [1.959, 0.0, 18.883], [1.959, 1.959, 20.22], [0.0, 1.959, 21.557], [0.0, 0.0, 22.894], [1.959, 0.0, 24.232], [1.959, 1.959, 25.569], [0.0, 1.959, 26.906], [0.0, 0.0, 28.243], [1.959, 0.0, 29.58], [1.959, 1.959, 30.917], [0.0, 1.959, 32.254], [0.0, 3.918, 17.546], [1.959, 3.918, 18.883], [1.959, 5.877, 20.22], [0.0, 5.877, 21.557], [0.0, 3.918, 22.894], [1.959, 3.918, 24.232], [1.959, 5.877, 25.569], [0.0, 5.877, 26.906], [0.0, 3.918, 28.243], [1.959, 3.918, 29.58], [1.959, 5.877, 30.917], [0.0, 5.877, 32.254], [3.918, 0.0, 17.546], [5.877, 0.0, 18.883], [5.877, 1.959, 20.22], [3.918, 1.959, 21.557], [3.918, 0.0, 22.894], [5.877, 0.0, 24.232], [5.877, 1.959, 25.569], [3.918, 1.959, 26.906], [3.918, 0.0, 28.243], [5.877, 0.0, 29.58], [5.877, 1.959, 30.917], [3.918, 1.959, 32.254], [3.918, 3.918, 17.546], [5.877, 3.918, 18.883], [5.877, 5.877, 20.22], [3.918, 5.877, 21.557], [3.918, 3.918, 22.894], [5.877, 3.918, 24.232], [5.877, 5.877, 25.569], [3.918, 5.877, 26.906], [3.918, 3.918, 28.243], [5.877, 3.918, 29.58], [5.877, 5.877, 30.917], [3.918, 5.877, 32.254]]}, "superlattice_after_relaxing": {"cell_A": [[7.836, 0.0, 0.0], [0.0, 7.836, 0.0], [0.0, 0.0, 32.923]], "symbols": ["Ge", "Ge", "Ge", "Ge", "Si", "Ge", "Ge", "Ge", "Ge", "Ge", "Ge", "Ge", "Si", "Si", "Ge", "Ge", "Ge", "Ge", "Ge", "Si", "Ge", "Ge", "Ge", "Ge", "Ge", "Ge", "Si", "Ge", "Si", "Ge", "Si", "Si", "Ge", "Ge", "Ge", "Ge", "Ge", "Ge", "Ge", "Ge", "Ge", "Ge", "Ge", "Si", "Ge", "Ge", "Si", "Ge", "Si", "Si", "Si", "Si", "Si", "Si", "Si", "Si", "Si", "Si", "Si", "Si", "Si", "Si", "Si", "Si", "Si", "Si", "Si", "Si", "Si", "Si", "Si", "Si", "Si", "Si", "Si", "Si", "Si", "Si", "Si", "Si", "Si", "Si", "Si", "Si", "Si", "Si", "Si", "Si", "Si", "Si", "Si", "Si", "Si", "Si", "Si", "Si"], "positions_A": [[7.828, 7.841, 0.699], [1.963, 7.847, 2.119], [1.979, 1.966, 3.565], [7.833, 1.964, 4.993], [7.827, 7.82, 6.335], [1.939, 7.829, 7.705], [1.955, 1.991, 9.096], [0.0, 1.97, 10.543], [7.83, 3.914, 0.679], [1.955, 3.909, 2.106], [1.953, 5.872, 3.519], [7.813, 5.871, 4.945], [0.016, 3.934, 6.357], [1.965, 3.924, 7.683], [1.986, 5.844, 9.115], [7.813, 5.865, 10.512], [3.927, 7.835, 0.691], [5.873, 7.816, 2.154], [5.857, 1.972, 3.563], [3.92, 1.991, 4.956], [3.926, 0.017, 6.302], [5.895, 7.805, 7.735], [5.881, 1.964, 9.12], [3.918, 1.964, 10.532], [3.924, 3.92, 0.684], [5.881, 3.94, 2.13], [5.882, 5.866, 3.533], [3.939, 5.844, 4.918], [3.9, 3.903, 6.326], [5.868, 3.947, 7.71], [5.852, 5.87, 9.137], [3.94, 5.871, 10.501], [7.834, 7.829, 11.95], [1.97, 7.828, 13.359], [1.995, 1.958, 14.793], [7.838, 1.957, 16.202], [7.827, 3.924, 11.972], [1.973, 3.926, 13.365], [1.961, 5.879, 14.794], [7.807, 5.879, 16.197], [3.922, 7.798, 11.916], [5.867, 7.808, 13.382], [5.843, 1.955, 14.802], [3.918, 1.957, 16.215], [3.929, 3.955, 11.927], [5.865, 3.946, 13.4], [5.875, 5.881, 14.791], [3.947, 5.879, 16.199], [-0.004, -0.0, 17.581], [1.962, -0.0, 18.897], [1.959, 1.96, 20.232], [0.003, 1.959, 21.571], [0.001, -0.002, 22.901], [1.959, -0.001, 24.236], [1.959, 1.959, 25.568], [0.001, 1.96, 26.902], [0.001, 0.001, 28.235], [1.959, 0.002, 29.571], [1.96, 1.957, 30.912], [-0.008, 1.955, 32.23], [-0.004, 3.918, 17.578], [1.962, 3.918, 18.894], [1.964, 5.877, 20.231], [0.0, 5.877, 21.562], [0.001, 3.92, 22.901], [1.959, 3.919, 24.236], [1.959, 5.877, 25.57], [0.001, 5.877, 26.904], [0.001, 3.918, 28.237], [1.958, 3.917, 29.575], [1.958, 5.88, 30.906], [-0.001, 5.882, 32.237], [3.922, 0.022, 17.564], [5.874, 0.007, 18.905], [5.878, 1.959, 20.244], [3.916, 1.959, 21.571], [3.917, -0.0, 22.903], [5.878, -0.0, 24.235], [5.878, 1.959, 25.569], [3.918, 1.96, 26.902], [3.917, 0.0, 28.235], [5.877, -0.001, 29.566], [5.876, 1.958, 30.898], [3.926, 1.958, 32.235], [3.923, 3.896, 17.561], [5.874, 3.911, 18.904], [5.873, 5.877, 20.231], [3.918, 5.877, 21.57], [3.917, 3.918, 22.903], [5.878, 3.919, 24.235], [5.877, 5.877, 25.57], [3.917, 5.877, 26.903], [3.917, 3.918, 28.238], [5.878, 3.919, 29.569], [5.879, 5.879, 30.903], [3.919, 5.879, 32.229]]}, "run_times": ["r²SCAN+rVV10 relaxation of a strained layer in VASP, 2 runs (4 to 32 atoms): 91 to 1,625 s each on 16 vCPUs (AMD EPYC).", "r²SCAN and HSE06 levels of a strained layer in VASP, 2 runs (4 to 32 atoms): 33 to 2,320 s each on 16 vCPUs (AMD EPYC).", "r²SCAN levels of a strained layer, without and with spin–orbit coupling, in VASP, 2 runs (4 to 32 atoms): 32 to 577 s each on 16 vCPUs (AMD EPYC).", "r²SCAN relaxation of the superlattice in VASP (96 atoms): 774 s on 60 vCPUs (Intel Xeon)."]}